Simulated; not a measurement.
{"film": "amorphous TiO₂", "guest": "Pt", "charge": "+2", "method": "Plane-wave PAW DFT in our DFT code, at Γ, in fixed periodic cells with one added atom of the guest. Many starts were proposed by a learned potential, and r²SCAN found every structure here, with a cutoff of 330 eV, coarse grids and a held total spin. Energies are single points at those structures, with a free spin and the program's search for lower electronic states, in r²SCAN, r²SCAN+rVV10 and PBEsol at 570 eV, and in HSE06 and DD-PBE0 at 510 eV. (The cutoffs are smooth, and the program's warnings quote their upper ends, 10% higher.) Another method may prefer another site, spin or path than r²SCAN's. DD-PBE0 is PBE0 with 1/ε∞ of exact exchange, here 0.18. A full shell with a wide gap was tested for a magnetic state only in r²SCAN. There is no spin–orbit coupling, and no thermal or zero-point term. A cell's highest filled and lowest empty Kohn–Sham levels are given where they lie at the guest, shifted for its images, which can put them outside the gap.", "cells": "The film is modelled by 6 periodic cells, with no surface, which were chosen from 8 for a low energy and a wide gap. First the learned potential PET-MAD-S 1.6 quenched them from the melt at a median rate of about 50 K/ps, with springs to keep hot anions from pairing. r²SCAN, in an earlier build of our DFT code, then aged each by keeping whichever of over 100 local disturbances lowered it, and r²SCAN+rVV10 relaxed it to zero stress. This record uses 3 of them.", "check_against_measurements": "This film and charge haven't been checked. In the method's main check, which it missed, singly charged ions' barriers in SiO₂ and As₂Se₃ were about a quarter too low. Six looser comparisons were from 56% too low to 31% too high, and four disputed or doubtful measurements were missed by factors of 2 to 9.", "known_errors": "Cells' barriers scatter by a median 21% of their mean. A missed chain leaves a barrier too high, and a missed site too low. Searched twice as hard from another seed, 11 barriers under 2.8 eV moved by a mean of 7% (37% at worst). Higher ones are usually too high: 11 moved by a mean of 12% (39% at worst), mostly downwards. The RPA, at r²SCAN's structures, differed from 113 full shells' barriers by a mean of 4%, and VASP's r²SCAN from 14 barriers by 1%. In cells four times as large, 9 barriers at charge +1 moved by a mean of 1.4%, and 3 other saddles weren't found again. Real films have rarer and deeper traps, and other defects, than a few small cells do.", "film_alone": {"atoms_in_a_cell": {"O": 72, "Ti": 36}, "density_g_per_cm3": 3.83, "r²SCAN_permittivity_at_Γ_as_a_median_of_three_cells": {"static": 33.0, "optical": 5.44}, "gap_at_Γ_eV": {"r²SCAN": 3.01, "r²SCAN+rVV10": 3.01, "PBEsol": 2.63, "HSE06": 4.2, "DD-PBE0": 4.3}}, "definitions": "A cell's barrier is the highest top on the lowest chain of hops found that takes the guest from its lowest site to a site at least 10 Å away, and counts from the lowest site. The search, in r²SCAN, pulled the guest from the low sites in many directions, ran elastic bands between some of them, converged the saddles that mattered, and relaxed to both sides of each. The other methods were run only at the first site and r²SCAN's one or two highest tops, so they can miss their own highest. It's that atom's own barrier, with no field and no other defect. The charge is the whole cell's, and the barrier has no correction for its images. The film's strain energy is that of its atoms as they stand, with the guest taken away, over the untouched film. Its lasting change compares the last site with the first, each emptied and relaxed. Two of the film's atoms count as bonded up to 0.33 Å over their covalent radii's sum, unless both are Si, Ge, B or P and they share two or more N, O or C neighbours. A bond is listed as broken or made only if their distance also changes by over 0.5 Å, and a metal's contacts with metals, Si or Ge aren't listed.", "this_charge's_mean_energy_over_the_stablest_at_mid-gap_eV": {"r²SCAN": 0.0, "HSE06": 0.0}, "mean_barrier_eV": {"r²SCAN": 2.9, "r²SCAN+rVV10": 2.89, "PBEsol": 2.72, "HSE06": 3.01, "DD-PBE0": 2.94}, "methods_spread_percent_of_r²SCAN's": 10, "methods_agree_on_the_cells'_order": true, "rates": {"about": "log₁₀ of the rate a second of such a move, from each method's mean barrier, with an assumed prefactor of 10¹³ a second, no field, and the film and the charge unchanged. An error of 0.2 eV is 1.5 powers of ten at 400 °C.", "100 °C": {"r²SCAN": -26.2, "r²SCAN+rVV10": -26.0, "PBEsol": -23.7, "HSE06": -27.7, "DD-PBE0": -26.7, "r²SCAN's_slowest_and_fastest_cells": [-32.0, -20.3]}, "400 °C": {"r²SCAN": -8.7, "r²SCAN+rVV10": -8.6, "PBEsol": -7.4, "HSE06": -9.5, "DD-PBE0": -9.0, "r²SCAN's_slowest_and_fastest_cells": [-11.9, -5.5]}}, "by_cell": {"cell 1": {"search": "7 paths that a learned potential proposed, 386 pulls and 14 bands met 218 sites and 47 converged saddles, in 13,789 force calls, of which the last 5,494 gained little or nothing.", "barrier_eV": {"r²SCAN": 3.33, "r²SCAN+rVV10": 3.33, "PBEsol": 3.05, "HSE06": 3.52, "DD-PBE0": 3.4}, "r²SCAN": {"lowest_site": {"film's_bonds_changed": "none", "neighbours_Å": "O 1.96, O 1.98, O 1.99, O 2.00", "guest's_Bader_charge_e": 0.9, "cell's_moment_μB": 0, "highest_filled_level": {"over_the_film's_valence_edge_eV": 0.4, "share_on_the_guest": 0.49}, "film's_strain_energy_eV": 1.86, "atoms_within_3.6_Å_of_the_guest_xyz": "O 1.12 -0.81 -1.38; O -0.18 -1.94 0.35; O -1.32 0.62 1.35; O 0.18 1.91 -0.54; Ti -1.84 -1.25 1.42; Ti -1.31 1.90 -1.67; O 2.82 1.23 -0.34; Ti 2.96 -0.48 -0.79; Ti 0.17 -2.67 -1.64; O -0.65 0.43 -3.08; Ti 1.22 -2.44 1.64; Ti -1.34 2.50 1.54; O -1.66 -1.78 -2.13; O -3.13 -1.15 0.17; O 2.74 -1.85 0.52; O 0.51 2.60 2.14; O -2.74 0.75 -1.88; O -0.18 -1.84 2.89; Ti 1.96 2.64 -1.13; O -2.20 2.70 -0.21; Ti 1.17 -0.12 -3.36"}, "highest_top": {"distance_from_the_lowest_site_Å": 6.5, "film's_bonds_changed_since_then": {"broken": {"Ti–O": 1}, "made": {"Ti–O": 2}}, "neighbours_Å": "O 1.99, O 2.01, O 2.05, O 2.34, O 2.37, Ti 2.54", "guest's_Bader_charge_e": 0.84, "cell's_moment_μB": 0, "highest_filled_level": {"over_the_film's_valence_edge_eV": 0.95, "share_on_the_guest": 0.51}, "lowest_empty_level": {"over_the_film's_valence_edge_eV": 2.66, "share_on_the_guest": 0.28}, "film's_strain_energy_eV": 3.21, "atoms_within_3.6_Å_of_the_guest_xyz": "O -1.35 0.12 -1.46; O 0.20 -1.88 -0.69; O -0.14 1.90 0.75; O 2.07 -1.02 0.43; O 0.40 -0.38 2.31; Ti -1.25 1.95 -0.98; Ti 0.51 -1.98 1.50; O 0.57 1.92 -1.70; Ti 0.69 1.47 2.43; Ti -1.46 -1.92 -1.72; O -1.32 -2.45 1.52; O 2.43 1.21 1.67; Ti 2.30 -1.95 -1.24; O -2.71 1.95 0.18; O 2.02 -0.55 -2.65; Ti 3.50 0.27 0.36; O -2.92 -1.94 -0.67; Ti 2.02 1.49 -2.54"}, "hops": [{"top_eV": 2.38, "neighbours_at_the_top_Å": "O 1.95, O 1.96, O 2.10, O 2.48", "next_site_eV": 0.35, "neighbours_there_Å": "O 1.97, O 2.01, O 2.10, O 2.11", "guest_moves_Å": 3.3, "film's_largest_move_Å": 0.4, "lesser_sites_passed": 3}, {"top_eV": 1.95, "neighbours_at_the_top_Å": "O 1.90, O 2.03", "next_site_eV": 0.32, "neighbours_there_Å": "O 1.99, O 2.00, O 2.03, O 2.06", "guest_moves_Å": 2.8, "film's_largest_move_Å": 0.5, "lesser_sites_passed": 1}, {"top_eV": 1.8, "top_is": "the highest point of a pull or a band, as no saddle converged", "neighbours_at_the_top_Å": "O 1.97, O 2.03, O 2.04, O 2.12", "next_site_eV": 0.65, "neighbours_there_Å": "O 1.97, O 1.98, O 2.03, O 2.03", "guest_moves_Å": 2.7, "film's_largest_move_Å": 0.5, "lesser_sites_passed": 5}, {"top_eV": 3.33, "neighbours_at_the_top_Å": "O 1.99, O 2.01, O 2.05, O 2.34, O 2.37, Ti 2.54", "next_site_eV": 0.57, "neighbours_there_Å": "O 1.97, O 2.01, O 2.02, O 2.07", "guest_moves_Å": 4.8, "film's_largest_move_Å": 1.0, "lesser_sites_passed": 7}, {"top_eV": 3.05, "top_is": "the highest point of a pull or a band, as no saddle converged", "neighbours_at_the_top_Å": "O 1.99, O 2.05, O 2.08, O 2.22, O 2.33", "next_site_eV": 0.9, "neighbours_there_Å": "O 1.98, O 1.99, O 2.00, O 2.11", "guest_moves_Å": 3.1, "film's_largest_move_Å": 0.6, "lesser_sites_passed": 3}, {"top_eV": 2.55, "top_is": "the highest point of a pull or a band, as no saddle converged", "neighbours_at_the_top_Å": "O 2.04, O 2.05, O 2.08, O 2.25, O 2.49", "next_site_eV": 1.62, "neighbours_there_Å": "O 1.99, O 2.00, O 2.04, O 2.19, O 2.48", "guest_moves_Å": 1.3, "film's_largest_move_Å": 0.8, "lesser_sites_passed": 1}], "film's_bonds_changed_at_the_end": {"broken": {"Ti–O": 5}, "made": {"Ti–O": 6}}, "lasting_change_in_the_film_eV": 0.03}}, "cell 2": {"search": "201 pulls and 11 bands met 121 sites and 22 converged saddles, in 6,346 force calls, of which the last 4,019 gained little or nothing.", "barrier_eV": {"r²SCAN": 2.47, "r²SCAN+rVV10": 2.46, "PBEsol": 2.4, "HSE06": 2.63, "DD-PBE0": 2.54}, "r²SCAN": {"lowest_site": {"film's_bonds_changed": "none", "neighbours_Å": "O 2.01, O 2.05, O 2.06, O 2.11", "guest's_Bader_charge_e": 0.94, "cell's_moment_μB": 0, "highest_filled_level": {"over_the_film's_valence_edge_eV": 0.71, "share_on_the_guest": 0.55}, "film's_strain_energy_eV": 2.57, "atoms_within_3.6_Å_of_the_guest_xyz": "O -1.46 -1.38 0.17; O -0.35 -0.56 -1.94; O 1.52 1.26 -0.58; O 0.33 0.44 2.04; Ti -1.01 -2.56 -1.16; O 2.42 -1.01 -1.59; O 0.82 -2.93 -0.82; Ti -2.20 0.15 -2.25; O -3.15 0.44 -0.76; Ti -1.21 0.76 3.00; Ti 3.29 0.42 -0.38; Ti 1.41 -0.36 -3.06; O -2.21 1.88 1.95; O 1.30 2.79 1.66; O -2.42 -0.60 2.46; Ti -3.41 -0.37 0.83; O 3.12 0.54 1.67"}, "highest_top": {"distance_from_the_lowest_site_Å": 8.5, "film's_bonds_changed_since_then": {"broken": {"Ti–O": 2}, "made": {"Ti–O": 2}}, "neighbours_Å": "O 2.01, O 2.03, O 2.09", "guest's_Bader_charge_e": 0.94, "cell's_moment_μB": 0, "highest_filled_level": {"over_the_film's_valence_edge_eV": 0.53, "share_on_the_guest": 0.54}, "lowest_empty_level": {"over_the_film's_valence_edge_eV": 2.26, "share_on_the_guest": 0.49}, "film's_strain_energy_eV": 3.43, "atoms_within_3.6_Å_of_the_guest_xyz": "O -0.22 -0.58 -1.91; O -1.48 -1.39 0.04; O 1.44 1.51 -0.01; O 0.11 1.62 2.27; O -1.01 -0.72 2.51; O -2.21 1.71 0.95; Ti -0.82 -2.42 -1.52; O -1.25 2.02 -1.81; Ti 3.05 0.44 -0.02; Ti -1.60 1.00 2.50; O 2.51 0.15 1.94; Ti -1.96 0.38 -2.50; O 2.93 -1.36 -0.57; O -3.22 0.61 -1.22; Ti 1.90 1.98 2.20"}, "hops": [{"top_eV": 1.92, "neighbours_at_the_top_Å": "O 1.97, O 2.05, O 2.24, O 2.42, Ti 3.25", "next_site_eV": 0.87, "neighbours_there_Å": "O 2.02, O 2.02, O 2.08, O 2.10", "guest_moves_Å": 1.7, "film's_largest_move_Å": 0.5}, {"top_eV": 2.07, "neighbours_at_the_top_Å": "O 1.97, O 1.98, O 2.01, O 2.32, O 2.43", "next_site_eV": 0.67, "neighbours_there_Å": "O 1.99, O 2.00, O 2.02, O 2.05", "guest_moves_Å": 2.5, "film's_largest_move_Å": 0.8, "lesser_sites_passed": 3}, {"top_eV": 1.84, "neighbours_at_the_top_Å": "O 1.95, O 1.98, O 2.32, O 2.48, O 2.58", "next_site_eV": 0.67, "neighbours_there_Å": "O 1.99, O 2.01, O 2.02, O 2.07", "guest_moves_Å": 1.3, "film's_largest_move_Å": 0.7, "lesser_sites_passed": 1}, {"top_eV": 2.17, "neighbours_at_the_top_Å": "O 1.98, O 2.05, O 2.05, O 2.17, O 2.52", "next_site_eV": 0.94, "neighbours_there_Å": "O 1.97, O 2.00, O 2.03, O 2.10", "guest_moves_Å": 3.3, "film's_largest_move_Å": 0.6, "lesser_sites_passed": 5}, {"top_eV": 2.47, "neighbours_at_the_top_Å": "O 2.01, O 2.03, O 2.09", "next_site_eV": 1.45, "neighbours_there_Å": "O 1.98, O 2.05, O 2.07, O 2.19", "guest_moves_Å": 1.9, "film's_largest_move_Å": 0.9, "lesser_sites_passed": 3}, {"top_eV": 2.29, "neighbours_at_the_top_Å": "O 2.02, O 2.05, O 2.35, O 2.45", "next_site_eV": 1.43, "neighbours_there_Å": "O 2.04, O 2.09, O 2.09, O 2.10", "guest_moves_Å": 1.6, "film's_largest_move_Å": 1.0, "lesser_sites_passed": 1}], "film's_bonds_changed_at_the_end": {"broken": {"Ti–O": 3}, "made": {"Ti–O": 3}}, "lasting_change_in_the_film_eV": 0.0}}, "cell 3": {"search": "8 paths that a learned potential proposed, 390 pulls and 13 bands met 271 sites and 71 converged saddles, in 15,603 force calls, of which the last 5,097 gained little or nothing.", "barrier_eV": {"r²SCAN": 2.89, "r²SCAN+rVV10": 2.9, "PBEsol": 2.71, "HSE06": 2.89, "DD-PBE0": 2.88}, "r²SCAN": {"lowest_site": {"film's_bonds_changed": "none", "neighbours_Å": "O 1.97, O 1.98, O 2.01, O 2.03", "guest's_Bader_charge_e": 0.9, "cell's_moment_μB": 0, "highest_filled_level": {"over_the_film's_valence_edge_eV": 0.46, "share_on_the_guest": 0.45}, "film's_strain_energy_eV": 2.19, "atoms_within_3.6_Å_of_the_guest_xyz": "O -1.43 -1.26 0.46; O -0.09 -0.21 -1.96; O 1.60 1.07 -0.56; O -0.05 0.70 1.90; Ti 0.27 1.81 -1.80; Ti -1.16 -0.79 2.37; Ti 2.87 -0.31 -0.11; O -1.46 2.14 -1.45; O 2.47 -0.18 1.73; O 2.07 -1.61 -1.63; O 0.56 -1.80 2.63; Ti 0.20 -1.89 -2.65; O -3.26 0.43 -0.40; Ti 1.45 1.77 2.46; Ti -2.88 -1.55 -0.83; O -1.51 -2.39 -2.07; O -2.81 0.11 2.15"}, "highest_top": {"distance_from_the_lowest_site_Å": 4.8, "film's_bonds_changed_since_then": {"broken": {"Ti–O": 3}, "made": {"Ti–O": 4}}, "neighbours_Å": "O 1.96, O 1.96, O 1.98, Ti 2.49", "guest's_Bader_charge_e": 0.88, "cell's_moment_μB": 0, "highest_filled_level": {"over_the_film's_valence_edge_eV": 0.73, "share_on_the_guest": 0.51}, "lowest_empty_level": {"over_the_film's_valence_edge_eV": 2.09, "share_on_the_guest": 0.45}, "film's_strain_energy_eV": 3.02, "atoms_within_3.6_Å_of_the_guest_xyz": "O 0.13 0.93 -1.72; O -1.11 -0.48 1.54; O 1.96 0.04 -0.29; Ti -0.93 2.20 -0.70; O -2.43 1.26 -0.33; O 0.49 -2.07 -1.77; O 1.28 -2.17 1.24; O -0.59 2.46 1.31; Ti 1.99 -2.09 -0.65; O -1.32 -2.70 0.27; Ti -0.36 -2.08 2.18; Ti 1.92 1.89 -1.70; O 0.81 3.08 -0.60; Ti -1.14 -2.73 -1.62; Ti 3.19 0.90 1.04; O -2.34 -1.46 -2.13; O 2.23 2.06 1.92"}, "hops": [{"top_eV": 1.66, "neighbours_at_the_top_Å": "O 1.98, O 2.00, O 2.04, O 2.19, O 2.58, Ti 2.59", "next_site_eV": 0.69, "neighbours_there_Å": "O 1.94, O 1.98, O 2.02, O 2.04, Ti 3.21", "guest_moves_Å": 2.3, "film's_largest_move_Å": 0.7, "lesser_sites_passed": 2}, {"top_eV": 2.32, "neighbours_at_the_top_Å": "O 1.95, O 1.99, O 2.07, O 2.20, O 2.35, Ti 2.56", "next_site_eV": 1.21, "neighbours_there_Å": "O 1.96, O 2.00, O 2.04, O 2.04", "guest_moves_Å": 3.6, "film's_largest_move_Å": 1.2, "lesser_sites_passed": 5}, {"top_eV": 2.44, "neighbours_at_the_top_Å": "O 1.94, O 1.94, O 1.98", "next_site_eV": 0.81, "neighbours_there_Å": "O 1.96, O 1.98, O 1.99, O 2.01", "guest_moves_Å": 0.9, "film's_largest_move_Å": 0.7}, {"top_eV": 2.89, "neighbours_at_the_top_Å": "O 1.96, O 1.96, O 1.98, Ti 2.49", "next_site_eV": 1.26, "neighbours_there_Å": "O 1.95, O 2.00, O 2.01, O 2.06", "guest_moves_Å": 3.7, "film's_largest_move_Å": 0.7, "lesser_sites_passed": 5}, {"top_eV": 2.32, "neighbours_at_the_top_Å": "O 1.93, O 2.02, O 2.03, O 2.46, O 2.53", "next_site_eV": 1.27, "neighbours_there_Å": "O 1.98, O 1.99, O 2.01, O 2.03", "guest_moves_Å": 1.4, "film's_largest_move_Å": 0.6, "lesser_sites_passed": 1}, {"top_eV": 2.56, "neighbours_at_the_top_Å": "O 1.99, O 2.01, O 2.01, O 2.12, O 2.60", "next_site_eV": 1.75, "neighbours_there_Å": "O 1.92, O 1.99, O 2.04, O 2.15", "guest_moves_Å": 3.8, "film's_largest_move_Å": 1.0, "lesser_sites_passed": 3}], "film's_bonds_changed_at_the_end": {"broken": {"Ti–O": 1}}, "lasting_change_in_the_film_eV": 0.0}}}, "doubts": ["Some of these results are doubtful; see the notes after them."], "notes_on_the_results": {"doubts": ["In the single step over the highest top in cell 2, one of the film's atoms moves 1.5 Å, and the guest only 0.5 Å. That may be what frees the guest, or a lower chain may avoid it."]}, "run_times": ["further relaxations at one charge, in r²SCAN at the searches' cutoff, in our DFT code, 3 runs (109 atoms): 74 to 92 s each on one H100.", "a stretch of the search for hops, in r²SCAN at the searches' cutoff, in our DFT code, 5 runs (109 atoms): 387 to 1,184 s each on one H100.", "searches for saddles and their ends with a learned potential, and not DFT, 4 runs (109 atoms): 657 to 689 s each on one shared H100.", "saddles from proposed paths, in r²SCAN at the searches' cutoff, in our DFT code, 2 runs (109 atoms): 96 to 179 s each on one H100.", "bands that could complete a lower chain, in r²SCAN at the searches' cutoff, in our DFT code, 3 runs (109 atoms): 39 to 81 s each on one H100.", "single points in r²SCAN, with the search for lower states, in our DFT code, 11 runs (108 to 109 atoms): 92 to 1,334 s each on 8 vCPUs (AMD EPYC 9755).", "single points in r²SCAN, then r²SCAN+rVV10, then PBEsol, with the search for lower states, in our DFT code, 7 runs (109 atoms): 227 to 813 s each on 8 vCPUs (AMD EPYC 9755).", "single points in HSE06, then DD-PBE0, with the search for lower states, in our DFT code, 7 runs (109 atoms): 33 to 49 s each on one H100.", "relaxations of the film with the guest taken out, in r²SCAN at the searches' cutoff, in our DFT code, 3 runs (108 atoms): 198 to 231 s each on 4 vCPUs (AMD EPYC 9755)."]}